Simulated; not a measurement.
{"material": "amorphous SiO₂/largely crystalline HfO₂ with an oxide layer of 75% Mg and 25% Ga", "family": "dipole layers between amorphous silica and largely crystalline hafnia", "design": {"dopant": "Ga", "codopant": "Mg", "share": 75}, "added_cations_1e14_per_cm2": {"Ga": 1.81, "Mg": 5.44}, "method": "Learned potentials made this structure. NEP89 quenched the two films, and PET-MAD relaxed them, and then, with every mass set to 25 u, melted the middle of the stack at 5000 K, held it at 3200 K for 4.5 ps, cooled it to 1400 K in 9 ps and then to 100 K, and relaxed it. r²SCAN at 500 eV (PAW, Γ point, dipole correction) then relaxed it for up to 12 steps, towards 0.12 eV/Å. Atoms tagged 0 stayed where the potentials put them, and those tagged 2 moved as one body. The undoped stacks' and crystalline oxides' values were calculated beforehand in the DFT code, with the same PAW files. A threshold shift is the vacuum step of a blank, which is the same stack with a layer of HfO₂, less this stack's.", "check_against_measurements": "This method missed its check: for six elements, differences between mean shifts were 0.32 V off, where 0.25 was allowed and predicting no change gives 0.44. That supports a large change's direction, and not its size. The other quantities are unchecked. No measured shift was compared for Ga.", "limits": "There is no silicon channel, gate metal or fixed charge, and the layer was put at the interface by hand. The potentials have no explicit long-range electrostatics. PET-MAD's energies favour large dipoles more than r²SCAN's do, so it probably exaggerates differences between layers. The slab's free faces can set its gap. The melt's height is fixed by an assumed volume for each oxide, which the added thickness mostly repeats.", "note": "This is one small glass. Its step scatters from glass to glass by 0.6 to 1.2 V, depending on the layer, so only the mean of many is a prediction. A state's shares are as the DFT code divides it among the atoms, and another division would give other shares.", "zero_of_the_shifts": "The blank only adds HfO₂ to HfO₂, which should shift nothing, yet its vacuum step lies 0.26 ± 0.05 V from that of the stack with no layer, for an unknown cause. So the zero of these shifts is unsure by about that much, and those from the blank were mostly more negative than the measured ones. This layer's mean shift is negative from the blank and positive from the stack with no layer, so the calculation doesn't show which way it moves a threshold.", "threshold_shift_of_all_cells_V": {"mean": -0.257, "standard_error": 0.077, "cells": 128, "mean_from_the_stack_with_no_layer": 0.007}, "r2SCAN": {"vacuum_step_hafnia_less_silica_eV": -0.435, "slab_gap_eV": 4.035, "highest_filled_state_shares": {"O": 0.95, "Si": 0.0, "Hf": 0.05, "Mg": 0.0, "Ga": 0.0}, "lowest_empty_state_shares": {"O": 0.63, "Si": 0.13, "Hf": 0.08, "Mg": 0.08, "Ga": 0.09}, "threshold_shift_V": -0.581, "largest_force_left_eV_per_angstrom": 0.095, "dopants": {"Ga": {"effective_coordination_number": 3.84, "oxygen_bond_angstrom": 1.838, "share_of_its_oxygens_on_Si": 0.75, "share_of_its_oxygens_on_Hf": 0.25}, "Mg": {"effective_coordination_number": 4.07, "oxygen_bond_angstrom": 2.034, "share_of_its_oxygens_on_Si": 0.33, "share_of_its_oxygens_on_Hf": 0.72}}, "Si_O_Si_bridges": 42, "oxygens_on_one_Si": 12, "O_O_bonds": 0}, "structure_from_the_learned_potentials": {"cell_angstrom": [10.5, 10.5, 28.0], "elements": "O Si O O O Si Si Si Si O O Si O O O O Si O O O O O O Si O Si O O O O O Si O O O O Si O O Si O O Si O Si Si O O O Si Si Si Si O Si Si O Si O O O Si Si O O O O O O O O O O Hf O O O Hf Hf Hf O O O Hf O O O O Hf Hf Hf Hf O Hf Hf O O O O O Hf Hf O O O Hf Hf Hf O O O O O O O Hf O O O O O O O Hf O O Hf Hf Hf O O Hf O O O O Hf O O O O O O Hf O O O O O Mg Ga O Mg O Mg Ga Mg Mg O Mg O", "tags": "10011101111111000001100011010111011110101011100001010001110100000111000122221112212121111111212211222121222122221112111221121212211122112211221211111111111111111", "positions_angstrom": [[3.715, 1.626, 11.896], [4.524, 10.298, 5.758], [1.972, 4.996, 6.304], [3.728, 0.118, 9.858], [2.384, 3.526, 10.547], [4.631, 1.258, 10.602], [3.104, 3.962, 6.875], [1.301, 2.808, 14.483], [7.612, 10.492, 10.93], [0.892, 8.448, 10.223], [5.066, 4.539, 15.491], [9.631, 6.315, 11.931], [2.166, 2.01, 15.589], [4.497, 4.99, 10.871], [4.598, 0.019, 7.396], [3.506, 0.895, 5.095], [0.924, 6.164, 6.77], [7.426, 4.479, 6.152], [9.435, 8.549, 8.468], [2.084, 3.168, 13.125], [7.268, 4.049, 10.651], [1.912, 10.171, 6.7], [0.801, 6.593, 8.339], [9.848, 1.529, 6.103], [8.826, 7.194, 12.959], [0.329, 5.171, 16.411], [3.828, 8.836, 5.534], [1.029, 1.457, 11.334], [4.62, 3.964, 6.208], [8.494, 0.48, 12.217], [5.451, 7.31, 11.518], [10.412, 7.54, 9.3], [3.237, 8.404, 8.053], [6.148, 0.748, 10.925], [10.353, 3.77, 17.107], [9.139, 4.787, 12.25], [2.265, 2.404, 11.705], [7.57, 10.186, 7.352], [6.447, 5.266, 12.814], [2.565, 8.672, 6.579], [0.336, 9.403, 12.67], [9.697, 3.078, 6.509], [7.594, 4.202, 12.225], [7.378, 8.864, 10.932], [6.295, 7.824, 10.234], [2.15, 1.126, 5.978], [9.974, 0.565, 7.416], [9.91, 5.659, 6.386], [6.497, 2.114, 6.739], [3.76, 3.975, 9.808], [7.138, 0.727, 6.168], [1.222, 8.343, 11.807], [8.919, 4.444, 6.858], [8.658, 4.427, 8.476], [4.135, 9.626, 8.681], [7.276, 4.878, 9.264], [5.417, 8.739, 9.244], [5.038, 5.872, 12.141], [6.092, 4.233, 8.354], [2.761, 8.419, 12.143], [2.488, 2.455, 6.874], [8.942, 10.105, 8.234], [6.124, 3.7, 6.81], [1.508, 7.546, 6.096], [8.492, 1.073, 5.323], [6.95, 6.483, 9.519], [8.571, 0.299, 9.655], [9.557, 6.601, 10.33], [3.309, 4.565, 8.34], [6.03, 0.002, 5.222], [0.724, 1.404, 5.246], [4.645, 2.597, 9.688], [3.503, 2.624, 21.087], [5.253, 3.741, 21.368], [0.006, 5.151, 20.886], [5.246, 5.112, 22.837], [3.175, 4.093, 17.021], [7.097, 10.49, 18.78], [7.13, 5.047, 18.75], [7.006, 1.158, 22.478], [7.004, 10.401, 20.896], [8.557, 3.81, 19.198], [1.752, 10.362, 22.85], [5.152, 3.075, 16.884], [7.001, 7.875, 21.078], [5.275, 9.666, 19.265], [3.511, 9.613, 17.057], [1.633, 9.744, 15.36], [6.964, 1.384, 14.4], [3.451, 0.002, 18.814], [1.789, 2.554, 17.711], [10.408, 0.043, 15.53], [3.492, 5.152, 20.886], [8.644, 2.522, 17.513], [8.757, 3.74, 21.371], [8.75, 5.114, 22.838], [1.82, 9.082, 19.094], [5.147, 4.395, 18.849], [8.759, 10.362, 22.848], [5.254, 10.362, 22.851], [5.251, 8.992, 21.378], [3.202, 5.299, 18.631], [3.5, 10.4, 20.894], [4.28, 9.127, 14.601], [0.006, 2.625, 21.089], [3.497, 6.403, 22.472], [1.754, 3.742, 21.374], [10.496, 10.332, 18.817], [0.005, 10.402, 20.89], [10.5, 7.876, 21.082], [5.257, 2.305, 22.897], [1.746, 7.555, 22.901], [1.668, 1.111, 19.09], [7.095, 7.381, 15.394], [6.735, 10.016, 14.12], [3.505, 1.155, 22.478], [6.624, 1.798, 17.913], [7.874, 6.683, 18.127], [4.019, 6.132, 13.374], [1.756, 2.304, 22.905], [5.251, 7.552, 22.9], [7.176, 9.454, 17.052], [0.087, 1.214, 17.176], [6.998, 6.405, 22.467], [7.213, 4.101, 16.875], [6.996, 5.151, 20.882], [2.102, 8.139, 16.957], [8.752, 8.993, 21.374], [0.006, 1.154, 22.478], [10.469, 8.969, 17.208], [3.59, 7.016, 17.759], [8.547, 7.991, 16.845], [7.008, 2.626, 21.084], [8.747, 7.555, 22.898], [9.304, 8.965, 14.991], [1.853, 3.872, 19.236], [1.749, 8.993, 21.375], [3.499, 7.876, 21.087], [3.759, 1.763, 17.826], [8.859, 1.14, 18.941], [1.75, 5.113, 22.848], [8.755, 2.305, 22.904], [9.778, 6.263, 15.809], [10.499, 6.407, 22.471], [8.429, 1.461, 15.71], [1.109, 4.386, 15.061], [5.253, 1.642, 15.391], [1.319, 6.02, 17.391], [2.123, 7.131, 15.062], [6.711, 5.463, 15.258], [3.331, 7.889, 13.783], [8.744, 9.163, 19.217], [7.795, 8.502, 13.757], [0.138, 1.65, 14.057], [3.246, 5.25, 15.175], [10.321, 0.657, 12.364], [0.024, 7.459, 14.318], [3.428, 0.27, 15.396], [0.677, 6.817, 12.354], [5.854, 8.973, 15.652], [7.42, 2.915, 13.139]]}, "structure_after_r2SCAN": {"cell_angstrom": [10.5, 10.5, 28.0], "elements": "O Si O O O Si Si Si Si O O Si O O O O Si O O O O O O Si O Si O O O O O Si O O O O Si O O Si O O Si O Si Si O O O Si Si Si Si O Si Si O Si O O O Si Si O O O O O O O O O O Hf O O O Hf Hf Hf O O O Hf O O O O Hf Hf Hf Hf O Hf Hf O O O O O Hf Hf O O O Hf Hf Hf O O O O O O O Hf O O O O O O O Hf O O Hf Hf Hf O O Hf O O O O Hf O O O O O O Hf O O O O O Mg Ga O Mg O Mg Ga Mg Mg O Mg O", "tags": "10011101111111000001100011010111011110101011100001010001110100000111000122221112212121111111212211222121222122221112111221121212211122112211221211111111111111111", "positions_angstrom": [[3.661, 1.633, 11.878], [4.524, 10.298, 5.758], [1.972, 4.996, 6.304], [3.676, 0.113, 9.838], [2.338, 3.52, 10.544], [4.572, 1.256, 10.584], [3.104, 3.962, 6.875], [1.108, 2.747, 14.439], [7.556, 10.499, 10.905], [0.854, 8.425, 10.216], [4.822, 4.439, 15.415], [9.555, 6.274, 11.895], [1.956, 1.93, 15.538], [4.45, 4.995, 10.855], [4.598, 0.019, 7.396], [3.506, 0.895, 5.095], [0.924, 6.164, 6.77], [7.426, 4.479, 6.152], [9.435, 8.549, 8.468], [1.958, 3.115, 13.119], [7.226, 4.066, 10.645], [1.912, 10.171, 6.7], [0.801, 6.593, 8.339], [9.848, 1.529, 6.103], [8.692, 7.164, 12.857], [0.066, 5.082, 16.346], [3.828, 8.836, 5.534], [0.978, 1.422, 11.298], [4.62, 3.964, 6.208], [8.392, 0.53, 12.189], [5.425, 7.306, 11.507], [10.388, 7.518, 9.297], [3.237, 8.404, 8.053], [6.089, 0.743, 10.884], [10.073, 3.683, 17.025], [9.077, 4.749, 12.257], [2.194, 2.384, 11.69], [7.57, 10.186, 7.352], [6.36, 5.252, 12.812], [2.565, 8.672, 6.579], [0.163, 9.396, 12.602], [9.697, 3.078, 6.509], [7.519, 4.195, 12.228], [7.349, 8.87, 10.905], [6.274, 7.819, 10.227], [2.15, 1.126, 5.978], [9.974, 0.565, 7.416], [9.91, 5.659, 6.386], [6.497, 2.114, 6.739], [3.717, 3.97, 9.814], [7.138, 0.727, 6.168], [1.105, 8.339, 11.811], [8.919, 4.444, 6.858], [8.658, 4.427, 8.476], [4.135, 9.626, 8.681], [7.271, 4.884, 9.26], [5.412, 8.742, 9.231], [4.968, 5.878, 12.131], [6.092, 4.233, 8.354], [2.634, 8.428, 12.167], [2.488, 2.455, 6.874], [8.942, 10.105, 8.234], [6.124, 3.7, 6.81], [1.508, 7.546, 6.096], [8.492, 1.073, 5.323], [6.934, 6.491, 9.498], [8.548, 0.298, 9.647], [9.529, 6.546, 10.289], [3.309, 4.565, 8.34], [6.03, 0.002, 5.222], [0.724, 1.404, 5.246], [4.596, 2.594, 9.67], [3.206, 2.516, 21.011], [4.956, 3.633, 21.292], [-0.291, 5.043, 20.81], [4.95, 5.004, 22.761], [2.925, 4.002, 16.958], [6.813, 10.394, 18.706], [6.842, 4.94, 18.679], [6.709, 1.05, 22.401], [6.707, 10.293, 20.82], [8.27, 3.706, 19.123], [1.455, 10.253, 22.773], [4.892, 2.96, 16.807], [6.704, 7.767, 21.002], [4.99, 9.57, 19.178], [3.172, 9.519, 17.0], [1.346, 9.633, 15.234], [6.756, 1.312, 14.287], [3.167, -0.096, 18.75], [1.529, 2.453, 17.652], [10.141, -0.04, 15.454], [3.194, 5.044, 20.81], [8.375, 2.432, 17.444], [8.46, 3.631, 21.295], [8.453, 5.006, 22.762], [1.525, 8.976, 19.038], [4.873, 4.278, 18.784], [8.462, 10.254, 22.772], [4.957, 10.254, 22.775], [4.954, 8.884, 21.302], [2.933, 5.184, 18.581], [3.203, 10.292, 20.818], [4.079, 9.117, 14.565], [-0.291, 2.516, 21.012], [3.2, 6.295, 22.396], [1.457, 3.634, 21.298], [10.214, 10.25, 18.745], [-0.292, 10.294, 20.814], [10.202, 7.768, 21.005], [4.96, 2.196, 22.821], [1.449, 7.447, 22.825], [1.391, 1.016, 19.03], [6.854, 7.314, 15.299], [6.559, 9.951, 13.961], [3.208, 1.047, 22.401], [6.353, 1.702, 17.841], [7.532, 6.581, 18.008], [3.925, 6.128, 13.339], [1.459, 2.196, 22.829], [4.954, 7.444, 22.823], [6.937, 9.4, 16.962], [-0.166, 1.124, 17.1], [6.701, 6.297, 22.391], [6.948, 3.992, 16.805], [6.699, 5.042, 20.806], [1.823, 8.026, 16.957], [8.454, 8.884, 21.298], [-0.292, 1.045, 22.402], [10.202, 8.892, 17.139], [3.303, 6.937, 17.787], [8.284, 7.911, 16.796], [6.71, 2.517, 21.008], [8.45, 7.446, 22.822], [9.052, 8.874, 14.93], [1.564, 3.774, 19.16], [1.452, 8.884, 21.299], [3.202, 7.767, 21.011], [3.499, 1.656, 17.761], [8.579, 1.039, 18.86], [1.453, 5.004, 22.772], [8.458, 2.197, 22.828], [9.538, 6.187, 15.734], [10.202, 6.298, 22.395], [8.184, 1.359, 15.621], [0.873, 4.308, 15.011], [5.06, 1.543, 15.313], [1.045, 5.918, 17.342], [1.958, 7.029, 15.04], [6.47, 5.382, 15.218], [3.154, 7.833, 13.798], [8.456, 9.056, 19.123], [7.58, 8.381, 13.681], [-0.051, 1.616, 13.993], [3.024, 5.164, 15.118], [10.221, 0.664, 12.309], [-0.17, 7.424, 14.294], [3.146, 0.172, 15.352], [0.574, 6.806, 12.356], [5.682, 8.956, 15.523], [7.292, 2.907, 13.122]]}, "run_times": ["melt and quench of 2 cells with the learned potential PET-MAD, 64 runs (161 atoms): 2,047 to 5,762 s each on 4 vCPUs (AMD EPYC, Intel Xeon).", "r²SCAN relaxation, 128 runs (161 atoms): 95 to 1,109 s each on 16 vCPUs (AMD EPYC, Intel Xeon).", "HSE06 single point, 4 runs (161 atoms): 437 to 727 s each on 16 vCPUs (AMD EPYC, Intel Xeon)."]}